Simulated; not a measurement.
{"series": "O, at the vacancy that N104 leaves in a stack of Si₃N₄ on the polar faces of Al₀.₂₅Ga₀.₇₅N, and in stacks of the same bonding, by the channel's share of Al", "what_changes": "the channel's share of Al", "about": "These values are gathered from the members' own records, and the series may have further members that aren't given here. A pair of members is compared in the methods that have both. The methods disagree on it if two put it in opposite orders, each by more than any stated margin, and it's otherwise too close to tell if one is within that margin. Signs are counted likewise. A percentage is null where the mean size is within the margin. Agreement between methods doesn't show that they're right.", "quantities": [{"quantity": "the binding energy against the free atoms or radicals, in eV, with the Fermi level at mid-gap in the material that each member names", "methods_and_checks": [{"for": ["0%: a vacancy of N, with GaN"], "about": "Plane-wave PAW DFT, with waves that fade out about a cutoff of 510 eV and end at 561, the one k-point (¼, ¼, ¼) and 0.01 eV of Gaussian smearing. The meta-GGA r²SCAN and the screened hybrid HSE06 each relaxed all the atoms, at a fixed lattice. The learned potential PET-MAD proposed the forms. Each defect is in its lowest held charge, and a group such as OH is whole unless a note says otherwise. A layer's band edges are calculated apart, in the same functional on a k-mesh, and lined up by the potential at its inner atoms. They are the bulk material's, and lack a thin layer's confinement, though a monolayer's are those of the lone sheet. A crystal's have r²SCAN's shift from spin–orbit coupling, which nothing else has, and a glass's lie in the tails of its bands. Against 10 measured activation energies of H₂'s reaction with dangling bonds and of the H's loss, with zero-point terms, HSE06 was 0.35 eV off on average (16% of their size). That missed our marks, but beat predicting no change between like cases. The others' mean misses were: HISS 0.36 eV (17%), r²SCAN 0.39 eV (18%). At the Si and Ge of a channel, its barriers counted from H₂ in the gas were on average 0.33 eV too low (21%), and its energies to free an H atom 0.48 eV too high (18%). Some of the measured barriers count from H₂ dissolved in the oxide, which could move that first error by 0.1 eV (6%) either way. Those are all in Si, SiGe, SiC or SiO₂, and no other material's, passivant's or step's energy was checked. r²SCAN's anharmonic X–H stretches were on average 2.6% from 12 measured ones, some of them on free surfaces. That failed our check, as it did no better between like cases than predicting no change. Against 10 measured levels of dangling bonds at Si and SiC under SiO₂, HSE06 was 0.58 eV off on average (28% of the gap). That failed our check, as it did no better between like cases than predicting no change. On Si its +1/0 levels were on average 0.31 eV too low (28%), and its 0/−1 levels 0.13 eV too high (12%). On SiC those of a C adatom over a second-layer C, which may not be the measured centre, were 2.01 eV too high (62%). On the hollow site, which was tried afterwards, its +1/0 level was 0.43 eV too low (13%), and its 0/−1 level 0.92 eV too high (28%). Against 46 measured levels of main-group defects in bulk crystals, placed in the middle of such stacks' channels, HSE06 gave a value for 43, and was 0.13 eV off on average (7% of the gap). That missed our marks, but beat predicting no change between like cases. Against 24 measured levels of transition metals placed likewise, HSE06 was 0.18 eV off on average (13% of the gap). That passed our check. Against 9 measured levels in insulators, which are less surely assigned, HSE06 gave a value for 7, and was 0.54 eV off on average (8% of the insulator's calculated gap), mostly too low. That missed our marks, but beat predicting no change between like cases. Against 36 measured valence offsets at insulators, HSE06 was 0.73 eV off on average (36% of their size), mostly too low. That missed our marks, but beat predicting no change between like cases. HSE06's isotropic hyperfine couplings were a median of 22% from 9 measured ones. That missed our marks, but beat predicting no change between like cases. For Si₃N₄ on the polar faces of GaN, the HSE06 barrier for holes from amorphous Si₃N₄ into GaN, at its (0001) face, is 0.10 eV (23%) over the median of 4 laboratories' measurements, which span 1.6 eV. For Si₃N₄ on the polar faces of GaN, the HSE06 barrier for holes from GaN into amorphous Si₃N₄, at its (000-1) face, is 0.51 eV (11% of the latter layer's calculated gap) under the median of 2 laboratories' measurements. At the nitride's K centre (a dangling bond on Si with three N behind it), HSE06 had the neutral's spin on that Si, as measured, at 6 of 6 sites, and the measured negative U at 2 of 6 sites (with no value at 1). The mean of its two levels was 1.22 eV too low (27% of the gap). This is no independent check. "}, {"for": ["25%: a vacancy of N, with Al₀.₂₅Ga₀.₇₅N"], "about": "Plane-wave PAW DFT, with waves that fade out about a cutoff of 510 eV and end at 561, the one k-point (¼, ¼, ¼) and 0.01 eV of Gaussian smearing. The meta-GGA r²SCAN and the screened hybrid HSE06 each relaxed all the atoms, at a fixed lattice. The learned potential PET-MAD proposed the forms. Each defect is in its lowest held charge, and a group such as OH is whole unless a note says otherwise. A layer's band edges are calculated apart, in the same functional on a k-mesh, and lined up by the potential at its inner atoms. They are the bulk material's, and lack a thin layer's confinement, though a monolayer's are those of the lone sheet. A crystal's have r²SCAN's shift from spin–orbit coupling, which nothing else has, and a glass's lie in the tails of its bands. Against 10 measured activation energies of H₂'s reaction with dangling bonds and of the H's loss, with zero-point terms, HSE06 was 0.35 eV off on average (16% of their size). That missed our marks, but beat predicting no change between like cases. The others' mean misses were: HISS 0.36 eV (17%), r²SCAN 0.39 eV (18%). At the Si and Ge of a channel, its barriers counted from H₂ in the gas were on average 0.33 eV too low (21%), and its energies to free an H atom 0.48 eV too high (18%). Some of the measured barriers count from H₂ dissolved in the oxide, which could move that first error by 0.1 eV (6%) either way. Those are all in Si, SiGe, SiC or SiO₂, and no other material's, passivant's or step's energy was checked. r²SCAN's anharmonic X–H stretches were on average 2.6% from 12 measured ones, some of them on free surfaces. That failed our check, as it did no better between like cases than predicting no change. Against 10 measured levels of dangling bonds at Si and SiC under SiO₂, HSE06 was 0.58 eV off on average (28% of the gap). That failed our check, as it did no better between like cases than predicting no change. On Si its +1/0 levels were on average 0.31 eV too low (28%), and its 0/−1 levels 0.13 eV too high (12%). On SiC those of a C adatom over a second-layer C, which may not be the measured centre, were 2.01 eV too high (62%). On the hollow site, which was tried afterwards, its +1/0 level was 0.43 eV too low (13%), and its 0/−1 level 0.92 eV too high (28%). Against 46 measured levels of main-group defects in bulk crystals, placed in the middle of such stacks' channels, HSE06 gave a value for 43, and was 0.13 eV off on average (7% of the gap). That missed our marks, but beat predicting no change between like cases. Against 24 measured levels of transition metals placed likewise, HSE06 was 0.18 eV off on average (13% of the gap). That passed our check. Against 9 measured levels in insulators, which are less surely assigned, HSE06 gave a value for 7, and was 0.54 eV off on average (8% of the insulator's calculated gap), mostly too low. That missed our marks, but beat predicting no change between like cases. Against 36 measured valence offsets at insulators, HSE06 was 0.73 eV off on average (36% of their size), mostly too low. That missed our marks, but beat predicting no change between like cases. HSE06's isotropic hyperfine couplings were a median of 22% from 9 measured ones. That missed our marks, but beat predicting no change between like cases. For Si₃N₄ on the polar faces of Al₀.₂₅Ga₀.₇₅N, the HSE06 barrier for holes from Al₀.₂₅Ga₀.₇₅N into amorphous Si₃N₄, at its (0001) face, is 0.83 eV (19% of the latter layer's calculated gap) under one laboratory's measurement. For Si₃N₄ on the polar faces of Al₀.₂₅Ga₀.₇₅N, the HSE06 barrier for electrons from Al₀.₂₅Ga₀.₇₅N into amorphous Si₃N₄, at its (0001) face, is 0.70 eV (94%) over one laboratory's measurement. At the nitride's K centre (a dangling bond on Si with three N behind it), HSE06 had the neutral's spin on that Si, as measured, at 6 of 6 sites, and the measured negative U at 2 of 6 sites (with no value at 1). The mean of its two levels was 1.22 eV too low (27% of the gap). This is no independent check. "}], "members": [{"member": "0%: a vacancy of N, with GaN", "note": "At mid-gap HSE06 has the charge +1 when bare, and +1 with the passivant.", "HSE06": 7.82, "HISS": 8.09, "r²SCAN": 8.15}, {"member": "25%: a vacancy of N, with Al₀.₂₅Ga₀.₇₅N", "note": "At mid-gap HSE06 has the charge +1 when bare, and +1 with the passivant.", "HSE06": 7.8, "HISS": 8.07, "r²SCAN": 8.14}], "agreement": {"margin": 0.05, "all methods": {"on_each_member's_sign": {"agree": 2, "disagree": 0}, "on_each_pair's_order": {"agree": 0, "disagree": 0, "too_close_to_tell": 1}}, "HISS against HSE06": {"on_each_member's_sign": {"agree": 2, "disagree": 0}, "on_each_pair's_order": {"agree": 0, "disagree": 0, "too_close_to_tell": 1}, "mean_difference": 0.27, "mean_absolute_difference_as_percent_of_the_mean_size": 3.5, "mean_absolute_difference_in_changes_between_members_as_percent_of_their_mean_size": null}, "r²SCAN against HSE06": {"on_each_member's_sign": {"agree": 2, "disagree": 0}, "on_each_pair's_order": {"agree": 0, "disagree": 0, "too_close_to_tell": 1}, "mean_difference": 0.335, "mean_absolute_difference_as_percent_of_the_mean_size": 4.3, "mean_absolute_difference_in_changes_between_members_as_percent_of_their_mean_size": null}}}, {"quantity": "the energy that passivation takes up, in eV, with atoms exchanged with their elements and the Fermi level at mid-gap in the material that each member names", "methods_and_checks": [{"for": ["0%: a vacancy of N, with GaN"], "about": "Plane-wave PAW DFT, with waves that fade out about a cutoff of 510 eV and end at 561, the one k-point (¼, ¼, ¼) and 0.01 eV of Gaussian smearing. The meta-GGA r²SCAN and the screened hybrid HSE06 each relaxed all the atoms, at a fixed lattice. The learned potential PET-MAD proposed the forms. Each defect is in its lowest held charge, and a group such as OH is whole unless a note says otherwise. A layer's band edges are calculated apart, in the same functional on a k-mesh, and lined up by the potential at its inner atoms. They are the bulk material's, and lack a thin layer's confinement, though a monolayer's are those of the lone sheet. A crystal's have r²SCAN's shift from spin–orbit coupling, which nothing else has, and a glass's lie in the tails of its bands. Against 10 measured activation energies of H₂'s reaction with dangling bonds and of the H's loss, with zero-point terms, HSE06 was 0.35 eV off on average (16% of their size). That missed our marks, but beat predicting no change between like cases. The others' mean misses were: HISS 0.36 eV (17%), r²SCAN 0.39 eV (18%). At the Si and Ge of a channel, its barriers counted from H₂ in the gas were on average 0.33 eV too low (21%), and its energies to free an H atom 0.48 eV too high (18%). Some of the measured barriers count from H₂ dissolved in the oxide, which could move that first error by 0.1 eV (6%) either way. Those are all in Si, SiGe, SiC or SiO₂, and no other material's, passivant's or step's energy was checked. r²SCAN's anharmonic X–H stretches were on average 2.6% from 12 measured ones, some of them on free surfaces. That failed our check, as it did no better between like cases than predicting no change. Against 10 measured levels of dangling bonds at Si and SiC under SiO₂, HSE06 was 0.58 eV off on average (28% of the gap). That failed our check, as it did no better between like cases than predicting no change. On Si its +1/0 levels were on average 0.31 eV too low (28%), and its 0/−1 levels 0.13 eV too high (12%). On SiC those of a C adatom over a second-layer C, which may not be the measured centre, were 2.01 eV too high (62%). On the hollow site, which was tried afterwards, its +1/0 level was 0.43 eV too low (13%), and its 0/−1 level 0.92 eV too high (28%). Against 46 measured levels of main-group defects in bulk crystals, placed in the middle of such stacks' channels, HSE06 gave a value for 43, and was 0.13 eV off on average (7% of the gap). That missed our marks, but beat predicting no change between like cases. Against 24 measured levels of transition metals placed likewise, HSE06 was 0.18 eV off on average (13% of the gap). That passed our check. Against 9 measured levels in insulators, which are less surely assigned, HSE06 gave a value for 7, and was 0.54 eV off on average (8% of the insulator's calculated gap), mostly too low. That missed our marks, but beat predicting no change between like cases. Against 36 measured valence offsets at insulators, HSE06 was 0.73 eV off on average (36% of their size), mostly too low. That missed our marks, but beat predicting no change between like cases. HSE06's isotropic hyperfine couplings were a median of 22% from 9 measured ones. That missed our marks, but beat predicting no change between like cases. For Si₃N₄ on the polar faces of GaN, the HSE06 barrier for holes from amorphous Si₃N₄ into GaN, at its (0001) face, is 0.10 eV (23%) over the median of 4 laboratories' measurements, which span 1.6 eV. For Si₃N₄ on the polar faces of GaN, the HSE06 barrier for holes from GaN into amorphous Si₃N₄, at its (000-1) face, is 0.51 eV (11% of the latter layer's calculated gap) under the median of 2 laboratories' measurements. At the nitride's K centre (a dangling bond on Si with three N behind it), HSE06 had the neutral's spin on that Si, as measured, at 6 of 6 sites, and the measured negative U at 2 of 6 sites (with no value at 1). The mean of its two levels was 1.22 eV too low (27% of the gap). This is no independent check. "}, {"for": ["25%: a vacancy of N, with Al₀.₂₅Ga₀.₇₅N"], "about": "Plane-wave PAW DFT, with waves that fade out about a cutoff of 510 eV and end at 561, the one k-point (¼, ¼, ¼) and 0.01 eV of Gaussian smearing. The meta-GGA r²SCAN and the screened hybrid HSE06 each relaxed all the atoms, at a fixed lattice. The learned potential PET-MAD proposed the forms. Each defect is in its lowest held charge, and a group such as OH is whole unless a note says otherwise. A layer's band edges are calculated apart, in the same functional on a k-mesh, and lined up by the potential at its inner atoms. They are the bulk material's, and lack a thin layer's confinement, though a monolayer's are those of the lone sheet. A crystal's have r²SCAN's shift from spin–orbit coupling, which nothing else has, and a glass's lie in the tails of its bands. Against 10 measured activation energies of H₂'s reaction with dangling bonds and of the H's loss, with zero-point terms, HSE06 was 0.35 eV off on average (16% of their size). That missed our marks, but beat predicting no change between like cases. The others' mean misses were: HISS 0.36 eV (17%), r²SCAN 0.39 eV (18%). At the Si and Ge of a channel, its barriers counted from H₂ in the gas were on average 0.33 eV too low (21%), and its energies to free an H atom 0.48 eV too high (18%). Some of the measured barriers count from H₂ dissolved in the oxide, which could move that first error by 0.1 eV (6%) either way. Those are all in Si, SiGe, SiC or SiO₂, and no other material's, passivant's or step's energy was checked. r²SCAN's anharmonic X–H stretches were on average 2.6% from 12 measured ones, some of them on free surfaces. That failed our check, as it did no better between like cases than predicting no change. Against 10 measured levels of dangling bonds at Si and SiC under SiO₂, HSE06 was 0.58 eV off on average (28% of the gap). That failed our check, as it did no better between like cases than predicting no change. On Si its +1/0 levels were on average 0.31 eV too low (28%), and its 0/−1 levels 0.13 eV too high (12%). On SiC those of a C adatom over a second-layer C, which may not be the measured centre, were 2.01 eV too high (62%). On the hollow site, which was tried afterwards, its +1/0 level was 0.43 eV too low (13%), and its 0/−1 level 0.92 eV too high (28%). Against 46 measured levels of main-group defects in bulk crystals, placed in the middle of such stacks' channels, HSE06 gave a value for 43, and was 0.13 eV off on average (7% of the gap). That missed our marks, but beat predicting no change between like cases. Against 24 measured levels of transition metals placed likewise, HSE06 was 0.18 eV off on average (13% of the gap). That passed our check. Against 9 measured levels in insulators, which are less surely assigned, HSE06 gave a value for 7, and was 0.54 eV off on average (8% of the insulator's calculated gap), mostly too low. That missed our marks, but beat predicting no change between like cases. Against 36 measured valence offsets at insulators, HSE06 was 0.73 eV off on average (36% of their size), mostly too low. That missed our marks, but beat predicting no change between like cases. HSE06's isotropic hyperfine couplings were a median of 22% from 9 measured ones. That missed our marks, but beat predicting no change between like cases. For Si₃N₄ on the polar faces of Al₀.₂₅Ga₀.₇₅N, the HSE06 barrier for holes from Al₀.₂₅Ga₀.₇₅N into amorphous Si₃N₄, at its (0001) face, is 0.83 eV (19% of the latter layer's calculated gap) under one laboratory's measurement. For Si₃N₄ on the polar faces of Al₀.₂₅Ga₀.₇₅N, the HSE06 barrier for electrons from Al₀.₂₅Ga₀.₇₅N into amorphous Si₃N₄, at its (0001) face, is 0.70 eV (94%) over one laboratory's measurement. At the nitride's K centre (a dangling bond on Si with three N behind it), HSE06 had the neutral's spin on that Si, as measured, at 6 of 6 sites, and the measured negative U at 2 of 6 sites (with no value at 1). The mean of its two levels was 1.22 eV too low (27% of the gap). This is no independent check. "}], "members": [{"member": "0%: a vacancy of N, with GaN", "note": "At mid-gap HSE06 has the charge +1 when bare, and +1 with the passivant.", "HSE06": -5.1, "HISS": -5.56, "r²SCAN": -5.32}, {"member": "25%: a vacancy of N, with Al₀.₂₅Ga₀.₇₅N", "note": "At mid-gap HSE06 has the charge +1 when bare, and +1 with the passivant.", "HSE06": -5.08, "HISS": -5.53, "r²SCAN": -5.31}], "agreement": {"margin": 0.05, "all methods": {"on_each_member's_sign": {"agree": 2, "disagree": 0}, "on_each_pair's_order": {"agree": 0, "disagree": 0, "too_close_to_tell": 1}}, "HISS against HSE06": {"on_each_member's_sign": {"agree": 2, "disagree": 0}, "on_each_pair's_order": {"agree": 0, "disagree": 0, "too_close_to_tell": 1}, "mean_difference": -0.455, "mean_absolute_difference_as_percent_of_the_mean_size": 8.9, "mean_absolute_difference_in_changes_between_members_as_percent_of_their_mean_size": null}, "r²SCAN against HSE06": {"on_each_member's_sign": {"agree": 2, "disagree": 0}, "on_each_pair's_order": {"agree": 0, "disagree": 0, "too_close_to_tell": 1}, "mean_difference": -0.225, "mean_absolute_difference_as_percent_of_the_mean_size": 4.4, "mean_absolute_difference_in_changes_between_members_as_percent_of_their_mean_size": null}}}]}